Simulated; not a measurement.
{"formula": "Ag4Se2S", "space_group": "C2/m", "property": "plasma frequency and Fermi velocity", "method": {"name": "r²SCAN", "program": "The DFT code and BoltzTraP2 26.3.1", "known_error": "In our tests on 28 metals, its plasma frequencies missed the measured ones by 13% in the median and were mostly too high, most of all in the magnets Fe and FeSn, at 1.7 and 2.6 times the measured."}, "notes": ["BoltzTraP2 interpolated the bands from 3186 irreducible k-points. The sums over the Fermi surface are at 300 K, without spin–orbit coupling. The plasma frequency is Drude's, unscreened. All electrons are taken to have one mean free path λ, which isn't calculated. Correlations that make electrons heavier are left out.", "The remaining notes are on the crystal's structure and ground state.", "r²SCAN puts Cu's and Ag's filled d levels too high, so such a compound's gap is typically 0.6 to 1.1 eV too narrow, and can close."], "values": {"plasma_frequency_eV": 1.53, "rms_fermi_velocity_1e5_m_per_s": 3.54, "resistivity_times_mean_free_path_1e-16_ohm_m2": 80.2, "lowest_plasma_frequency_eV": 0.89, "highest_plasma_frequency_eV": 1.84, "resistivity_times_mean_free_path_along_best_axis_1e-16_ohm_m2": 58.3, "resistivity_times_mean_free_path_along_worst_axis_1e-16_ohm_m2": 220}, "structure": {"cell": {"a": 11.824, "b": 4.251, "c": 7.171, "beta": 125.79}, "sites": [["Ag", "4i", 0.1524, 0, 0.8584], ["Ag", "4i", 0.3538, 0, 0.7615], ["Se", "4i", 0.3709, 0, 0.394], ["S", "2a", 0, 0, 0]], "relaxed_in": "r²SCAN", "starting_structure": "a calculated one from the Alexandria database"}, "ground_state": {"method": "r²SCAN", "program": "dft", "energy_above_hull_meV_per_atom": 64, "magnetic_order": "none"}, "notes_on_the_results": {"notes": ["The plasma frequency is 1.84 eV normal to the bc plane, 1.70 along b and 0.89 along c, with a root mean square of 1.53. On their own k-mesh, these sums have 0.15 states per eV and atom at the Fermi level.", "The resistivity times λ is 58.3 × 10⁻¹⁶ Ω m² normal to the bc plane, 63.6 along b and 220 along c, with a harmonic mean of 80.2."]}, "run_times": {"this_property": ["r²SCAN single point with band energies, 9 runs (7 atoms, 288 k-points): from 9 s (bands at 320 k-points) to 38 s (bands at 1,150 k-points) on 16 vCPUs, summing to 3.5 min.", "BoltzTraP2, band interpolation and Boltzmann transport, 3 runs (7 atoms, 3 bands): from 2 s (152 irreducible k-points) to 7 s (1,150 irreducible k-points) on 4 vCPUs (Intel Xeon), summing to 12 s.", "BoltzTraP2, band interpolation and Boltzmann transport (7 atoms, 3 bands, 3,186 irreducible k-points): 22 s on 32 vCPUs (Intel Xeon).", "Together these used 69 vCPU-minutes."]}}